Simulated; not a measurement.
{"formula": "ZnMoF6", "space_group": "R-3", "property": "surface energy and band edges", "of": {"face": "(1 0 -1 4)", "termination": "2 F, with ZnMoF2 at 1.02 Å beneath it as cut"}, "method": {"name": "r²SCAN+U (U = 2.7 eV on Mo) on a slab", "program": "dft"}, "notes": ["Those differ slightly, which adds to the error of any difference between the runs, and can by itself fail a check.", "The cut breaks 5.2 Mo–F (1.97 Å) and 5.2 Zn–F (2.02 Å) bonds per nm², for the two new faces together.", "In the slab's middle, the orbitals that have a U started from the crystal's own filling. Near its faces they went on from a thinner slab's, which had started from that too. The free atoms were slightly shaken. The outer ions' other fillings weren't searched, and one may lie lower.", "The slab is bare and stoichiometric. A learned potential (PET-OMat) chose its cut and starting positions, from which r²SCAN+U relaxed it, with its middle held.", "The remaining notes are on the crystal's structure and ground state.", "The gap in r²SCAN+U may be too narrow, but a U on Mo or W can also open a gap in a crystal that is really a metal.", "r²SCAN+U can choose the wrong magnetic order, or give one to a crystal that really has none."], "caution": "Some of these results are doubtful; see the notes after them.", "structure": {"cell": {"a": 5.077, "c": 14.115}, "sites": [["Zn", "3a", 0, 0, 0], ["Mo", "3b", 0, 0, 0.5], ["F", "18f", 0.0075, 0.3733, 0.2498]], "relaxed_in": "r²SCAN+U (U = 2.7 eV on Mo)", "starting_structure": "a calculated one from the Materials Project", "slab": {"atoms": 48, "thickness_A": 16.5, "surface_cell": {"a": 5.08, "b": 7.52, "gamma": 90.0}}}, "values": {"surface_energy_J_per_m2": null, "ionisation_energy_eV": null, "electron_affinity_eV": null}, "ground_state": {"method": "r²SCAN+U", "program": "dft", "energy_above_hull_meV_per_atom": 0, "magnetic_order": "ferromagnetic", "kind_of_order_is_decided_in_this_method": false}, "notes_on_the_results": {"notes": ["The slab, or the cell that it's set against, may not have kept the crystal's state of spins and orbitals. So its figures are unreliable, and none is given as a value.", "The remaining notes are on the crystal's structure and ground state.", "The magnetic order is undecided, since the lowest states are too close to rank with confidence.", "The gap depends on the order: in r²SCAN+U and on the same k-points, another state, with opposed spins and no net moment, has a gap that is 0.05 eV wider."], "on_the_method": {"known_error": "None applies, since it gives no value."}}, "run_times": {"this_property": ["The learned potential PET-OMat, first guess at the structure, which DFT may not use (8 atoms): 7 s on 4 vCPUs (Intel Xeon).", "The learned potential PET-OMat, screening and relaxations of candidate slabs, 3 runs (at most 96 atoms): from 79 s (1 face) to 10 min (14 faces) on 16 vCPUs (AMD EPYC), summing to 13 min.", "r²SCAN+U relaxation in a fixed cell, 8 runs (spin-polarised): from 19 s (8 atoms, 120 k-points, 5 steps) to 4.1 min (48 atoms, 12 k-points, cell with vacuum, 9 steps) on 16 vCPUs (Intel Xeon), summing to 13 min.", "r²SCAN+U single point, 3 runs (8 atoms, spin-polarised): from 16 s (108 k-points) to 17 s (112 k-points) on 4 vCPUs (Intel Xeon), summing to 49 s.", "r²SCAN+U single point, 5 runs (spin-polarised, cell with vacuum): from 24 s (24 atoms, 16 k-points) to 67 s (40 atoms, 12 k-points) on 16 vCPUs (Intel Xeon), summing to 3.5 min.", "r²SCAN+U single point with band energies (48 atoms, 12 k-points, bands at 29 k-points, spin-polarised, cell with vacuum): 56 s on 16 vCPUs (AMD EPYC).", "r²SCAN+U single point with band energies (8 atoms, 4×4×4 k-mesh, bands at 1 k-point, spin-polarised): 8 s on 4 vCPUs (Intel Xeon).", "HSE06 single point (8 atoms, 4×4×4 k-mesh, spin-polarised): 11 s on 16 vCPUs (AMD EPYC).", "PBEsol+U single point, 2 runs (8 atoms, 25 k-points, spin-polarised): 5 to 6 s each on 4 vCPUs (AMD EPYC).", "PBEsol+U search for the lowest filling of the orbitals (8 atoms, 25 k-points, spin-polarised, light settings): 10 s on 4 vCPUs (AMD EPYC).", "HSE06 single point (8 atoms, 4×4×4 k-mesh, spin-polarised): 23 s on 16 vCPUs (AMD EPYC).", "Together these used 8.4 vCPU-hours.", "These runs were for 4 cuts of its faces together."]}}